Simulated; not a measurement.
{"formula": "Y6WTe2", "space_group": "P-62m", "property": "relaxed structure and formation energy", "method": {"name": "r²SCAN+rVV10", "program": "dft"}, "notes": ["A learned potential took the relaxation's first steps, and DFT finished it. No distortion of lower symmetry was looked for, except any that an order of spins or orbitals brings, so the crystal may be unstable against one.", "The values with spin–orbit coupling rest on a further run, with no atom moved. All the others leave it out.", "The hull is built from a list of measured and predicted phases of these elements, in the same method. Most of those were relaxed by a learned potential and then loosely by DFT, which in a few left the potential's cell as it was.", "In our tests the cohesive energies of 22 transition metals missed by 0.4 eV per atom on average, and a compound carries its elements' errors in proportion.", "The states at the Fermi level are averaged over about 0.1 eV.", "A label such as Y1 counts that element's sites, in the structure's order.", "Our list of phases has no other structure of this formula, so none was compared."], "values": {"formation_energy_eV_per_atom": -0.611, "energy_above_hull_meV_per_atom": 108, "cohesive_energy_eV_per_atom": 5.0, "band_gap_eV": 0.0, "states_at_fermi_level_per_eV_per_atom": 0.8, "unenhanced_sommerfeld_coefficient_mJ_per_K2_per_mol_of_atoms": 1.89, "density_g_per_cm3": 6.48, "volume_Å3_per_atom": 27.69, "magnetic_order": "none", "formation_energy_with_spin_orbit_eV_per_atom": -0.601, "band_gap_with_spin_orbit_eV": 0.0, "states_at_fermi_level_with_spin_orbit_per_eV_per_atom": 0.78, "dimensions_of_bonding": 3, "is_polar": false, "nearest_neighbours_Å": {"Y–W": 2.89, "Y–Te": 3.2}, "neighbours": {"Y1": "1 W at 3.22 Å, 4 Te at 3.31 Å and 6 Y (4 at 3.53 and 2 at 3.71 Å)", "Y2": "2 W at 2.89 Å (95° apart), 2 Te at 3.20 Å and 8 Y (2 at 3.37, 4 at 3.53 and 2 at 3.71 Å)", "W": "9 Y (6 at 2.89 and 3 at 3.22 Å) [tricapped trigonal prism]", "Te": "9 Y (3 at 3.20 and 6 at 3.31 Å)"}, "lowest_mixture_of_other_formulas": [{"formula": "Y8Te3", "space_group": "C2/m", "share_of_atoms": 0.815, "formation_energy_eV_per_atom": -0.882, "structure_is_from": "the Materials Project"}, {"formula": "W", "share_of_atoms": 0.111}, {"formula": "Y", "share_of_atoms": 0.074}], "energy_above_that_mixture_meV_per_atom": 108}, "structure": {"cell": {"a": 8.205, "c": 4.275}, "sites": [["Y", "3f", 0.3929, 0, 0], ["Y", "3g", 0.7628, 0, 0.5], ["W", "1a", 0, 0, 0], ["Te", "2d", "1/3", "2/3", 0.5]], "relaxed_in": "r²SCAN+rVV10", "before_relaxation": {"source": "a calculated one from the Open Quantum Materials Database", "space_group": "P-62m", "cell": {"a": 8.269, "c": 4.253}, "sites": [["Y", "3f", 0.3913, 0, 0], ["Y", "3g", 0.7605, 0, 0.5], ["W", "1a", 0, 0, 0], ["Te", "2d", "1/3", "2/3", 0.5]]}}, "notes_on_the_results": {"notes": ["Through its 4 Te, Y1 shares edges with 8 Y, and corners with 16 Y (Y–Te–Y 66 to 140°). Through its 2 Te, Y2 shares edges with 2 Y, and corners with 12 Y (Y–Te–Y 66 to 140°). That count leaves out W.", "The formation energy is relative to hcp Y (ferromagnetic in r²SCAN+rVV10, unlike the real metal; the moments lower that metal by about 40 meV per Y atom), bcc W and trigonal Te.", "No lower state came from starting with parallel or opposed spins."], "on_the_method": {"known_error": "On compounds with a large volume per atom in our tests, it missed measured formation enthalpies by 0.06 eV per atom and volumes by 1.7% on average. Its competing phases and elements may have used any of our builds. Put on one zero, their energies agreed within 0.13 meV per atom in nine of ten, but about one magnetic run in fifty ended in another state."}}, "run_times": {"relaxation_and_ground_state": ["The learned potential PET-MAD, first guess at the structure, which DFT may not use (9 atoms): 16 s on 4 vCPUs (Intel Xeon).", "r²SCAN+rVV10 single point, 11 runs (9 atoms): from 10 s (200 k-points, light settings) to 35 s (200 k-points, spin-polarised, light settings) on 4 vCPUs (AMD EPYC), summing to 4.2 min.", "r²SCAN+rVV10 single point, 7 runs (spin-polarised, light settings): from 10 s (9 atoms, 200 k-points) to 49 s (18 atoms, 180 k-points) on 16 vCPUs, summing to 2.8 min.", "r²SCAN+rVV10 relaxation (9 atoms, 225 k-points, 6 steps): 12 s on 16 vCPUs (AMD EPYC).", "r²SCAN+rVV10 single point with band energies (9 atoms, 225 k-points, bands at 98 k-points): 12 s on 16 vCPUs (AMD EPYC).", "r²SCAN+rVV10 single point with density of states (9 atoms, 112 k-points, 896-point k-mesh for the density of states): 9 s on 16 vCPUs (AMD EPYC).", "r²SCAN+rVV10+SOC single point with density of states (9 atoms, 112 k-points, 896-point k-mesh for the density of states): 31 s on 16 vCPUs (Intel Xeon).", "Together these used 79 vCPU-minutes."]}}